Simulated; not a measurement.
{"formula": "TlTbP2Se6", "space_group": "P2_1", "property": "orbital make-up of the electronic states", "method": {"name": "r²SCAN+rVV10, with Löwdin's projections of the states", "program": "our DFT code", "known_error": "In our tests on 61 crystals, our DFT code and VASP agreed within 0.05 eV on a centre and 1 point on a share nine times in ten, but another choice of orbitals often changes a share by 10 to 60% of itself, and typically moves a centre by 0.1 eV, or by 0.3 for an early metal's d and 0.7 for a metal's p."}, "notes": ["Our DFT code projects the states on free atoms' orbitals, made orthogonal by Löwdin's method, and our own script averages over energy, so counts and shares are approximate.", "A shell's centre is the mean energy of the middle 80% of its filled states, over all its element's atoms, and its marks are the means around their 10% and 90% points. Its count includes its share of the bonds, so a formally empty shell has one too.", "Energies are from the valence-band top, and states are counted down to −17 eV. A shell may have gaps between its marks, so its centre is a mean and needn't be a level. Weight in a distant band can pull a mark far out, and the centre too.", "The shares of the highest filled and the lowest empty state are means over any states that are degenerate with them. Those within 0.3 eV can differ, since a flatter band nearby can outweigh that state.", "The rest of the states lies in shells that aren't named, such as most elements' outer s, or in no orbital, as between the atoms. Most metals' empty p shells aren't projected on, so their neighbours' counts and shares take in part of that weight.", "The d shell of Tb is wide enough to take in part of the neighbours' states, so its weight in the filled states can be too high.", "These states are calculated without spin–orbit coupling, which would split Se 4p and Tl 6p.", "The remaining notes are on the crystal's structure and ground state.", "Tb is calculated as trivalent, with its 4f electrons held in the core, so their moment and levels are left out. Its PAW file is pslibrary's, regenerated with an added f projector that was set by agreement with VASP.", "The gap in r²SCAN+rVV10 is typically 20 to 30% too narrow, by our tests.", "The ground state's values with spin–orbit coupling are our DFT code's without it, plus the changes that VASP finds in r²SCAN, since our DFT code can't add it with our PAW files that hold 4f electrons in the core."], "values": {"filled_shells": {"Tl 6s": {"electrons_per_atom": 2.0, "centre_eV": -4.06, "lower_mark_eV": -5.8, "upper_mark_eV": -0.5}, "Tl 6p": {"electrons_per_atom": 1.0, "centre_eV": null, "lower_mark_eV": null, "upper_mark_eV": -1.1}, "Tb 5d": {"electrons_per_atom": 1.8, "centre_eV": null, "lower_mark_eV": null, "upper_mark_eV": -1.0}, "P 3p": {"electrons_per_atom": 3.0, "centre_eV": null, "lower_mark_eV": null, "upper_mark_eV": -2.8}, "Se 4p": {"electrons_per_atom": 4.4, "centre_eV": -2.58, "lower_mark_eV": -6.0, "upper_mark_eV": -0.8}}, "shares_within_0.3_eV_of_the_valence_band_top_percent": {"Se 4p": 75, "Tl 6s": 15, "Tb 5d": 2, "P 3p": 2, "Tl 6p": 1, "the rest": 4}, "shares_within_0.3_eV_of_the_conduction_band_bottom_percent": {"Se 4p": 34, "Tb 5d": 27, "P 3p": 12, "Tl 6p": 4, "the rest": 23}, "shares_of_the_highest_filled_state_percent": {"Se 4p": 67, "Tl 6s": 23, "P 3p": 2, "Tb 5d": 2, "Tl 6p": 1, "the rest": 4}, "shares_of_the_lowest_empty_state_percent": {"Tb 5d": 34, "Se 4p": 30, "P 3p": 11, "Tl 6p": 4, "the rest": 21}}, "structure": {"cell": {"a": 6.761, "b": 7.54, "c": 10.163, "beta": 90.83}, "sites": [["Tl", "2a", 0.1824, 0, 0.4916], ["Tb", "2a", 0.2862, 0.7779, 0.9981], ["P", "2a", 0.1865, 0.2865, 0.8225], ["P", "2a", 0.3125, 0.5065, 0.7012], ["Se", "2a", 0.0917, 0.6915, 0.2601], ["Se", "2a", 0.0993, 0.7178, 0.7297], ["Se", "2a", 0.129, 0.4113, 0.0164], ["Se", "2a", 0.3517, 0.411, 0.5057], ["Se", "2a", 0.425, 0.0859, 0.8275], ["Se", "2a", 0.4267, 0.0875, 0.1752]], "relaxed_in": "r²SCAN+rVV10", "starting_structure": "a calculated one from the Materials Project"}, "ground_state": {"method": "r²SCAN+rVV10", "program": "our DFT code", "energy_above_hull_meV_per_atom": 0, "magnetic_order_without_4f_moments": "none"}, "notes_on_the_results": {"notes": ["Part of Tl 6p lies far down, among the s bands, which pull its lower mark down to −13.9 eV, and can pull its centre too, which comes out at −4.10 eV, so neither is given as a value.", "Part of Tb 5d lies far down, among the s bands, which pull its lower mark down to −11.5 eV, and can pull its centre too, which comes out at −3.31 eV, so neither is given as a value.", "Part of P 3p lies far down, among the s bands, which pull its lower mark down to −13.3 eV, and can pull its centre too, which comes out at −6.64 eV, so neither is given as a value."]}, "run_times": {"this_property": ["Our DFT code, r²SCAN+rVV10 single point with density of states (20 atoms, 48 k-points, 384-point k-mesh for the density of states): 3.4 min on 16 vCPUs (AMD EPYC)."]}}